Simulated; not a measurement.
{"formula": "MgMnInO4", "space_group": "P4_122", "property": "altermagnetism and spin splitting", "method": {"name": "r²SCAN+U (U = 1.7 eV on Mn)", "program": "dft", "known_error": "Its classing of a given order agreed with a second analysis for all 137 antiferromagnets in our tests, so it is as sure as the calculated order and structure."}, "notes": ["The remaining notes are on the crystal's structure and ground state.", "In our tests on oxides, the gap in r²SCAN with a U missed measured ones by 0.5 eV on average, and was about as often too wide as too narrow.", "r²SCAN+U can choose the wrong magnetic order, or give one to a crystal that really has none."], "values": {"is_altermagnet": false, "largest_spin_moment_within_a_sphere_μB": 3.39, "best_other_order_less_best_altermagnet_meV_per_magnetic_atom": -3.7}, "structure": {"cell": {"a": 5.961, "c": 9.115}, "sites": [["Mg", "4a", 0, 0.2462, 0], ["Mn", "4b", 0.5, 0.2441, 0], ["In", "4c", 0.2564, 0.2564, 0.375], ["O", "8d", 0.0208, 0.2599, 0.7621], ["O", "8d", 0.2606, 0.4674, 0.9911]], "relaxed_in": "r²SCAN+U (U = 1.7 eV on Mn)", "starting_structure": "a calculated one from the Open Quantum Materials Database"}, "ground_state": {"method": "r²SCAN+U", "program": "dft", "energy_above_hull_meV_per_atom": 35, "magnetic_order": "antiferromagnetic"}, "notes_on_the_results": {"notes": ["In the calculated order, spins are parallel out to 3.14 Å, and opposed in all of the Mn–Mn pairs at 5.21 Å and in all at 5.41 Å. The real crystal's pattern can be another.", "It isn't an altermagnet, since a translation takes one spin's atoms to the other's, which makes the two spins' bands the same at every k-point. Of the orders that were searched, the best altermagnet lies 3.7 meV per Mn higher. That compares the best order of each sort on the structure and k-points of the search's rougher runs, and so leaves out what each gains by relaxing."]}}